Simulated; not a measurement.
{"formula": "CuInSeS", "space_group": "I2_12_12_1", "property": "pair of antisites", "of": {"defect": "Cu and In on each other's sites", "charge": 0}, "method": {"name": "r²SCAN supercell, relaxed in a fixed cell", "program": "dft", "known_error": "It wasn't checked against measurement; in our tests larger cells changed it by up to 0.52 eV, and may change it by more where the two atoms aren't neighbours or leave their sites."}, "notes": ["Two nearby atoms of unlike elements, from among Cu and In, were exchanged in a supercell of 64 atoms that repeats every 11.3 Å, and all atoms were relaxed in the fixed cell.", "Only the neutral defect was calculated, though in a crystal with a gap a charged one may cost less.", "The remaining notes are on the crystal's structure and ground state.", "r²SCAN puts Cu's and Ag's filled d levels too high, so such a compound's gap is typically 0.6 to 1.1 eV too narrow, and can close."], "values": {"energy_to_exchange_two_nearby_atoms_eV": 0.87}, "structure": {"cell": {"a": 5.654, "b": 5.663, "c": 11.411}, "sites": [["Cu", "4c", 0, 0.25, 0.1399], ["In", "4c", 0, 0.25, 0.6274], ["Se", "4b", 0.25, 0.464, 0], ["S", "4a", 0.2276, 0, 0.25]], "relaxed_in": "r²SCAN", "starting_structure": "a calculated one from the Materials Project"}, "ground_state": {"method": "r²SCAN", "program": "dft", "energy_above_hull_meV_per_atom": 5, "magnetic_order": "none"}, "notes_on_the_results": {"notes": ["The cheapest pair is Cu–In (4.16 Å), whose exchange takes 0.87 eV.", "The mean distance to the atoms that were nearest to each site goes from 2.37 to 2.56 Å with In on Cu's site (2 Se and 2 S) and from 2.56 to 2.37 Å with Cu on In's site (2 Se and 2 S, which end at 2.28 to 2.50 Å).", "The crystal's gap in r²SCAN is 0.20 eV, and the swap leaves 2.0 electrons in it, about 0.1 eV above the valence band (from 0.0 to 1.3 eV in this cell).", "A learned potential (PET-OMat) gave DFT its first guesses, and found no other low minimum by pushing the atoms around this pair, leaving aside any in which it goes back. Also relaxed: Cu–In (4.00 Å), at the same energy; Cu–In (3.88 Å), 0.07 eV higher."]}, "run_times": {"this_property": ["The learned potential PET-OMat, relaxations of a supercell with an antisite pair (64 atoms, 3 defect positions): 43 s on 16 vCPUs (AMD EPYC).", "r²SCAN relaxation in a fixed cell, 3 runs (64 atoms, 6 k-points, 5 steps): 1.7 to 13 min each on 4 vCPUs, summing to 17 min.", "r²SCAN relaxation in a fixed cell (64 atoms, 6 k-points, 5 steps): 32 s on 16 vCPUs (AMD EPYC).", "r²SCAN single point (64 atoms, 6 k-points, spin-polarised): 5 s on one H100 GPU.", "r²SCAN single point, 7 runs (64 atoms): from 53 s (6 k-points, spin-polarised) to 2.4 min (36 k-points) on 16 vCPUs (AMD EPYC), summing to 9.0 min.", "r²SCAN single point, 3 runs: from 21 s (8 atoms, 48 k-points) to 3.6 min (64 atoms, 6 k-points, spin-polarised) on 4 vCPUs (Intel Xeon), summing to 4.8 min.", "Together these used 4.2 vCPU-hours and 5 s of an H100.", "Its runs, timed or not, include those on the perfect crystal."]}}